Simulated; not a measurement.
{"property": "adsorption energy", "adsorbate": "C2H6", "adsorbate_name": "ethane", "adsorbate_formula": "C2H6", "surface": "amorphous SiO₂ with 4.1 OH per nm²", "series": ["Adsorption of ethyl compounds, EtX, on amorphous SiO₂ with 4.1 OH per nm², changing the head group X", "Adsorption of the C2 hydrocarbons on amorphous SiO₂ with 4.1 OH per nm², changing the order of the C–C bond", "Adsorption of C2H6 on hydroxylated amorphous oxides, changing the oxide", "Adsorption of C2H6 on hydroxylated SiO₂, changing its form and face", "Adsorption of C2H6 on the metals, nitrides and oxides that meet in selective deposition, changing the surface", "Adsorption of C2H6 on amorphous SiO₂, changing how the surface is ended"], "definition": "The energy of the slab with one adsorbate, less those of the relaxed clean slab and the free adsorbate, so that a negative one means binding. It has no zero-point, thermal or spin–orbit term.", "method": "Plane-wave PAW DFT, with a dipole correction and Gaussian smearing of 0.01 eV, extrapolated to none. r²SCAN+rVV10 relaxed the slabs at a cutoff of 570 eV with the Γ point. rev-vdW-DF2, RPBE-D3, HSE06-D3 and ωB97M-V are self-consistent single points on those structures, at 510 eV (570 for ωB97M-V). D3 is the dftd3 library's, with zero damping for RPBE and Becke–Johnson damping for HSE06. The free adsorbate is in a box, at Γ. The DFT code's cutoffs are the middle of a smooth edge, and its single points have its search for lower electronic states. The slab's runs have no spin, and that with the adsorbate was tested for a magnetic state.", "slab": "The slab was cut from a glass that the learned potential PET-MAD-S 1.6 quenched from the melt, and that r²SCAN+rVV10 relaxed to zero stress. Its lower part is held, and the cut bonds there are capped with H or OH. That potential chose which silanols to condense, and annealed the top, and r²SCAN+rVV10 then chose among several forms. Its cell has 60 O, 29 Si and 12 H, and one adsorbate on one side, which is 0.69 per nm².", "search": "The learned potential PET-MAD with D3 proposed poses from 80 starts and 48 further moves. DFT took a few steps in 10 trials, and went on to relax 4. The search was for the whole molecule, and didn't look for its reactions, whose products may lie much lower. Starts were put in contact, so a barrier may lie between the gas and a structure here.", "known_errors": "Against 14 measured energies of small molecules on hydroxylated silica, r²SCAN+rVV10 failed our check. It missed them by 0.51 eV on average (95% of their mean), mostly binding too strongly, and changes between like cases by 0.30 eV (326%). The other methods' errors in the energies were 83% in rev-vdW-DF2, 78% in RPBE-D3, 101% in HSE06-D3 and 93% in ωB97M-V. All but one of those cases set a powder against the best site of a small patch of glass, which has deep hollows and strained Si. They leave out additions across a Si–O bond, by a rule made after the first results. On quartz, the one crystal, r²SCAN+rVV10's error was 5%. In 76 adsorptions of molecules on silicon and, less often, its oxide and nitride, mostly weak ones, the mean differences from our values corrected to CCSD(T) were 8% (0.05 eV) for r²SCAN+rVV10, 10% for rev-vdW-DF2, 12% for ωB97M-V, 15% for RPBE-D3 and 17% for HSE06-D3. In 70 random cases, two searches that were at least as thorough as this one differed by over 0.05 eV in five (by up to 1.2 eV, or about 50%), and in a sixth only one of them found a minimum with the molecule whole. So a lower structure is missed in a few per cent or more. In 25 cases, 1.3 to 2 times the area moved the energy by 0.02 eV on average (1%), and 0.19 at most. In 27 cases on nine crystalline faces, a slab half as thick again moved it by 0.01 eV on average (1%) and 0.08 at most, but on rutile TiO₂(110) the thickness moved it by up to 0.3 eV (12%). ", "notes": ["This is one patch of 1.5 nm² of one glass, whose sites differ from each other and from other patches'. It has strained small rings, and hollows about 5 Å deep.", "The energies here count from a higher, metastable form."], "adsorption_energy_eV": {"r²SCAN+rVV10": -0.36, "rev-vdW-DF2": -0.34, "RPBE-D3": -0.39, "HSE06-D3": -0.4, "ωB97M-V": -0.37}, "agreement": "The 5 functionals agree on the sign. They span 0.06 eV, or 17% of r²SCAN+rVV10's value.", "in_r²SCAN+rVV10": {"geometry": {"about": "A bond here is a distance within 0.4 Å of the sum of two covalent radii, or 0.3 Å with H.", "binding": "No atom of it is within bonding distance of the surface, and it has no ordinary hydrogen bond.", "pair_that_comes_nearest_to_a_bond_ang": {"adsorbate C to surface H": 2.37}, "height_of_its_lowest_C_over_the_outermost_O_ang": -0.8, "its_most_changed_bonds_free_and_adsorbed_ang": {"C–H": [[1.091, 1.095], [1.091, 1.095], [1.091, 1.093], [1.091, 1.091]], "C–C": [[1.522, 1.525]]}, "largest_move_in_the_slab_but_for_H_ang": {"O": 0.04}, "shortest_distance_to_its_periodic_images_ang": 9.17}, "parts_of_the_energy_eV": {"straining_the_slab": 0.0, "straining_the_adsorbate": 0.0, "joining_the_two_in_those_shapes": -0.36}, "rVV10's_term_within_the_whole_eV": -0.19, "bader_charges_e": {"net_on_the_adsorbate's_atoms": 0.01}, "dipole_of_the_free_adsorbate_debye": 0.0, "shift_of_the_vacuum_level_on_adsorption_eV": -0.02, "structure": {"about": "In Å, from the slab's nearest atom, with z along the outward normal.", "cell_ang": [[12.048, 0.0, 0.0], [-0.184, 12.041, 0.0], [0.0, 0.0, 32.0]], "adsorbate": ["C 2.05 -1.18 -0.19", "C 3.34 -1.93 -0.52", "H 1.73 -1.38 0.83", "H 1.25 -1.48 -0.87", "H 2.21 -0.10 -0.29", "H 3.19 -3.01 -0.45", "H 4.14 -1.66 0.16", "H 3.68 -1.70 -1.54"], "nearest_atoms_of_the_slab": ["H 0.00 0.00 0.00", "O 1.89 -0.11 -3.29", "O 2.12 -2.78 -3.69", "O -0.74 0.61 -0.07", "O -0.60 -3.74 -0.16", "O 3.13 -5.11 -2.64", "O -1.13 -2.86 -2.50", "O 2.15 2.48 -2.20", "O 7.47 -1.93 0.27", "Si 1.37 1.43 -3.17", "O 6.41 -3.96 -0.96", "Si 1.48 -1.38 -4.25", "O 4.94 -6.06 -0.97", "Si -0.66 1.89 -1.07", "O -0.14 1.43 -2.56", "H 7.72 -0.99 0.16", "O 0.34 3.05 -0.48", "H -0.71 -4.28 0.62", "Si 2.19 -4.41 -3.77", "O 7.31 -1.93 -2.39", "O -0.14 -1.41 -4.36", "Si 3.74 -6.46 -1.95", "Si 7.56 -2.83 -1.03", "Si -1.56 -3.99 -1.44"]}}, "orbital_levels_from_the_vacuum_eV": {"about": "A thin slab's edges differ from a thick crystal's, and may be those of either face. An empty level within 1.2 eV of the vacuum is left out.", "r²SCAN+rVV10": {"clean_slab_over_the_whole_zone": {"highest_filled": -8.15, "lowest_empty": -1.94}, "free_adsorbate": {"highest_filled": -8.42}, "with_the_adsorbate_on_the_mesh": {"highest_filled": -8.15, "lowest_empty": -1.89, "shares_of_those_on_the_adsorbate": [0.01, 0.04]}}, "HSE06": {"clean_slab_over_the_whole_zone": {"highest_filled": -9.09, "lowest_empty": -1.75}, "free_adsorbate": {"highest_filled": -9.18}, "with_the_adsorbate_on_the_mesh": {"highest_filled": -9.09, "lowest_empty": -1.68, "shares_of_those_on_the_adsorbate": [0.02, 0.04]}}}, "runs_below": "They are those on the slab with its adsorbate, and any that ran out of memory. The references' had like inputs, and are left out with their warnings. The first steps were stopped after six on purpose, which the DFT code can call a failure.", "run_times": ["search for poses with the learned potential PET-MAD-S 1.6.0 and D3 (109 atoms): 1,671 s on 16 vCPUs (AMD EPYC).", "r²SCAN+rVV10 first steps from several poses in the DFT code, 3 runs (109 atoms): 222 to 383 s each on 8 vCPUs (AMD EPYC, Intel Xeon).", "r²SCAN+rVV10 relaxation, 4 runs (109 atoms): 97 to 264 s each on 8 vCPUs (AMD EPYC, Intel Xeon).", "r²SCAN+rVV10 single point, 2 runs (109 atoms): 150 to 225 s each on 8 vCPUs (AMD EPYC).", "rev-vdW-DF2 and RPBE single points (109 atoms): 60 s on 8 vCPUs (AMD EPYC).", "HSE06 single point (109 atoms): 11 s on one H200.", "ωB97M-V single point (109 atoms): 16 s on one H200."]}